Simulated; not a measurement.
{"formula": "CdSc2S4", "space_group": "Fd-3m", "property": "dielectric response", "method": {"name": "r²SCAN perturbation theory, at 0 K", "program": "dft", "known_error": "In our tests against measurements, in r²SCAN, electronic permittivities over 5, in transition metals' compounds, were typically 16% too high (12 crystals), and static ones under 20 in those compounds were 13% off (10, mostly measured at room temperature)."}, "notes": ["In our tests on crystals that have gaps under 1.5 eV and no Pb or Bi, the electronic permittivity was up to 40% off.", "The indices and the reflectance, at normal incidence, hold well below the gap and above the vibrations, and the polarisability is by Clausius and Mossotti's relation.", "Tensors have x along a and y in the plane of a and b, and a Born tensor is that of the atom at its site's listed position, with a row for each direction of the field.", "The listed frequencies are harmonic, at Γ and transverse, with each degenerate set given once. Stability away from Γ wasn't calculated.", "The remaining notes are on the crystal's structure and ground state.", "The gap in r²SCAN is typically 20 to 30% too narrow, by our tests."], "caution": "Some of these results are doubtful; see the notes after them.", "values": {"static_permittivity": 14.8, "electronic_permittivity": 6.47, "ionic_permittivity": 8.33, "refractive_index": 2.54, "principal_refractive_indices": [2.544, 2.544, 2.544], "birefringence": 0.0, "reflectance_below_the_gap": 0.19, "electronic_polarisability_Å3_per_formula_unit": 24.1, "static_permittivity_tensor": [[14.8, 0, 0], [0, 14.8, 0], [0, 0, 14.8]], "electronic_permittivity_tensor": [[6.47, 0, 0], [0, 6.47, 0], [0, 0, 6.47]], "born_charges_e": [{"site": "Cd", "mean": 2.57}, {"site": "Sc", "mean": 3.71, "tensor": [[3.71, 0.65, 0.65], [0.65, 3.71, 0.65], [0.65, 0.65, 3.71]]}, {"site": "S", "mean": -2.5, "tensor": [[-2.5, -0.1, -0.1], [-0.1, -2.5, -0.1], [-0.1, -0.1, -2.5]]}], "infrared_active_frequencies_cm-1": [87, 229, 239, 337], "permittivity_that_each_adds": [0.73, 4.74, 1.97, 0.89], "other_optical_frequencies_cm-1": [94, 96, 147, 201, 212, 235, 257, 260, 284, 312, 361, 370], "highest_polar_longitudinal_frequency_cm-1": 389}, "structure": {"origin_choice": 2, "cell": {"a": 10.774}, "sites": [["Cd", "8a", 0.125, 0.125, 0.125], ["Sc", "16d", 0.5, 0.5, 0.5], ["S", "32e", 0.2603, 0.2603, 0.2603]], "relaxed_in": "r²SCAN", "starting_structure": "a calculated one from the Materials Project"}, "ground_state": {"method": "r²SCAN", "program": "dft", "energy_above_hull_meV_per_atom": 0, "magnetic_order": "none"}, "notes_on_the_results": {"notes": ["The k-mesh may be coarse for the vibrations. It wasn't refined further, since a small error in their forces would change the static permittivity by under 4%.", "The least direct gap is only 1.36 eV in r²SCAN, whose gaps are usually too narrow, so the electronic permittivity and the figures that grow with it may be too large. In our tests r²SCAN's ε∞ was 7% above measurement in GaAs, but 29% in Cu₂O, whose band edge has d states.", "Of the 8.33 that the ions add to the mean permittivity, 4.74 comes from the vibration at 229 cm⁻¹ (kinetic energy 59% Sc, 30% S and 10% Cd), 1.97 from that at 239 cm⁻¹ (53% S and 40% Sc) and 0.89 from that at 337 cm⁻¹ (50% Sc and 50% S). The lowest vibration that adds 0.1 or more is at 87 cm⁻¹ (48% Cd, 28% S and 24% Sc), and adds 0.73. The polar vibrations' mean frequency, weighted by what each adds and taken over inverse squares, is 191 cm⁻¹.", "The lowest optical vibration's kinetic energy is 48% Cd, 28% S and 24% Sc, and the highest one's 61% S and 39% Sc.", "The structure's symmetry forbids piezoelectricity."]}, "run_times": {"this_property": ["r²SCAN DFPT Γ-point phonons, permittivity and Born charges with their ground state (14 atoms, 4×4×4 k-mesh, further k-points of its own for the field's response): 32 s on 16 vCPUs (AMD EPYC)."]}}